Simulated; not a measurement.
{"formula": "MgZr3N", "space_group": "Cmcm", "property": "plasma frequency and Fermi velocity", "method": {"name": "r²SCAN", "program": "The DFT code and BoltzTraP2 26.3.1", "known_error": "In our tests on 28 metals, its plasma frequencies missed the measured ones by 13% in the median and were mostly too high, most of all in the magnets Fe and FeSn, at 1.7 and 2.6 times the measured."}, "notes": ["BoltzTraP2 interpolated the bands from 220 irreducible k-points. The sums over the Fermi surface are at 300 K, without spin–orbit coupling. The plasma frequency is Drude's, unscreened. All electrons are taken to have one mean free path λ, which isn't calculated. Correlations that make electrons heavier are left out."], "structure": {"cell": {"a": 3.32, "b": 12.199, "c": 9.229}, "sites": [["Mg", "4c", 0, 0.2565, 0.25], ["Zr", "4c", 0, 0.9697, 0.25], ["Zr", "8f", 0, 0.3805, 0.5338], ["N", "4a", 0, 0, 0]], "relaxed_in": "r²SCAN", "starting_structure": "a calculated one from the Alexandria database"}, "values": {"plasma_frequency_eV": 2.89, "rms_fermi_velocity_1e5_m_per_s": 3.63, "resistivity_times_mean_free_path_1e-16_ohm_m2": 22.6, "lowest_plasma_frequency_eV": 1.84, "highest_plasma_frequency_eV": 4.02, "resistivity_times_mean_free_path_along_best_axis_1e-16_ohm_m2": 12.4, "resistivity_times_mean_free_path_along_worst_axis_1e-16_ohm_m2": 47.4}, "ground_state": {"method": "r²SCAN", "program": "dft", "energy_above_hull_meV_per_atom": 33, "magnetic_order": "none"}, "notes_on_the_results": {"notes": ["The plasma frequency is 4.02 eV along a, 2.34 along c and 1.84 along b, with a root mean square of 2.89. On their own k-mesh, these sums have 0.45 states per eV and atom at the Fermi level.", "The resistivity times λ is 12.4 × 10⁻¹⁶ Ω m² along a, 31.9 along c and 47.4 along b, with a harmonic mean of 22.6."]}, "run_times": {"this_property": ["r²SCAN single point with band energies, 3 runs (10 atoms, 288 k-points): from 9 s (bands at 88 k-points) to 15 s (bands at 320 k-points) on 16 vCPUs (AMD EPYC), summing to 38 s.", "BoltzTraP2, band interpolation and Boltzmann transport, 2 runs (10 atoms, 6 bands): 4 s (88 irreducible k-points) and 4 s (220 irreducible k-points) on 4 vCPUs (AMD EPYC).", "Together these used 11 vCPU-minutes."]}}